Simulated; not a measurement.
{"formula": "Fe15ZnAl4", "space_group": "P4/mmm", "property": "electric field gradients and quadrupole couplings", "method": {"name": "r²SCAN", "program": "dft", "known_error": "In our tests on 74 crystals, none a known magnet or with a U, 83 quadrupole couplings lay typically 10% from the measured ones, but small ones can be far off, and in four salts with nearly degenerate d orbitals Fe's Mössbauer splittings were mostly 1.6 to 3 times too large."}, "notes": ["The gradients are for atoms at rest. Vzz is the tensor's principal value of largest size. A coupling is the size of eQVzz/h, for the isotope's tabulated quadrupole moment Q (Stone, IAEA, INDC(NDS)-0833, 2021). A site's number counts its element's sites in the structure's order.", "The gradients are those of the magnetic state, whose order, uneven filling of the orbitals or slight distortion can give a site a gradient or an asymmetry that the structure's symmetry forbids. Where it makes a site's atoms differ, the largest is given. An NQR line leaves out the hyperfine field of that order, which would split it.", "The remaining notes are on the crystal's structure and ground state.", "r²SCAN puts the magnetic metals Cr, Fe and Co too low in energy beside many of their compounds, so one that has been made can seem unstable, most of all where that element is among its competing phases.", "r²SCAN can give a metal moments that are too large, or that the real one lacks, and can choose the wrong order."], "caution": "Some of these results are doubtful; see the notes after them.", "values": {"sites": {"Fe1": {"Vzz_1e21_V_per_m2": -5.81, "asymmetry": 0.0}, "Fe2": {"Vzz_1e21_V_per_m2": -5.13, "asymmetry": 0.02}, "Fe3": {"Vzz_1e21_V_per_m2": -5.21, "asymmetry": 0.0}, "Fe4": {"Vzz_1e21_V_per_m2": -5.21, "asymmetry": 0.0}, "Fe5": {"Vzz_1e21_V_per_m2": -5.09, "asymmetry": 0.01}, "Fe6": {"Vzz_1e21_V_per_m2": -5.13, "asymmetry": 0.03}, "Zn": {"Vzz_1e21_V_per_m2": 0.17, "asymmetry": 0.0, "isotope": "67Zn", "quadrupole_coupling_size_MHz": 0.489, "highest_NQR_line_MHz": 0.147}, "Al1": {"Vzz_1e21_V_per_m2": -0.07, "asymmetry": 0.0, "Vzz_axis": "along c", "isotope": "27Al", "quadrupole_coupling_size_MHz": 0.263, "highest_NQR_line_MHz": 0.079}, "Al2": {"Vzz_1e21_V_per_m2": -0.02}}}, "structure": {"cell": {"a": 3.635, "c": 18.277}, "sites": [["Fe", "1a", 0, 0, 0], ["Fe", "2e", 0, 0.5, 0.5], ["Fe", "2g", 0, 0, 0.2002], ["Fe", "2g", 0, 0, 0.4], ["Fe", "4i", 0, 0.5, 0.1], ["Fe", "4i", 0, 0.5, 0.2999], ["Zn", "1c", 0.5, 0.5, 0], ["Al", "2h", 0.5, 0.5, 0.1996], ["Al", "2h", 0.5, 0.5, 0.3999]], "relaxed_in": "r²SCAN", "starting_structure": "a calculated one from the Alexandria database"}, "ground_state": {"method": "r²SCAN", "program": "dft", "energy_above_hull_meV_per_atom": 19, "magnetic_order": "ferromagnetic"}, "notes_on_the_results": {"notes": ["At Al1, a coarser mesh of k-points changes the gradient by 14%.", "At Al2, a coarser mesh of k-points changes the gradient by 34%.", "By Löwdin's projections, Al1's p orbital along the axis of Vzz holds 0.94 electrons, and the two across it 0.91 each on average; Al2's p orbital along the axis of Vzz holds 0.91 electrons, and the two across it 0.91 each on average. These counts move charge from anions to cations, so they compare only between sites with like neighbours, and to about 0.03 electron. In our tests an imbalance of under 0.2 electron followed the gradient poorly.", "At Fe1, Fe2, Fe3, Fe4, Fe5, Fe6 and Zn, a coarser mesh of k-points may change the gradient by up to a quarter, or by 0.04 × 10²¹ V/m² where it is small.", "At Al2 the asymmetry comes out as 0.00, with Vzz along c, and 27Al's coupling and highest NQR line as 0.083 and 0.025 MHz. Only Vzz is given as a value, and it shows only that the gradient is near zero, since in a metal so small a one may be mostly the k-mesh's noise."]}, "run_times": {"this_property": ["r²SCAN single point with electric field gradients, 2 runs (20 atoms, spin-polarised): 94 s (392 k-points) and 2.6 min (784 k-points) on 16 vCPUs (Intel Xeon).", "r²SCAN single point (20 atoms, 900 k-points, spin-polarised): 3.4 min on 16 vCPUs (Intel Xeon).", "Together these used 2.0 vCPU-hours."]}}